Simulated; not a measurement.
{"formula": "Li2CeSnS4", "space_group": "P2/m", "property": "electric field gradients and quadrupole couplings", "method": {"name": "r²SCAN", "program": "dft", "known_error": "In our tests on 74 crystals, none a known magnet or with a U, 83 quadrupole couplings lay typically 10% from the measured ones, but small ones can be far off, and in four salts with nearly degenerate d orbitals Fe's Mössbauer splittings were mostly 1.6 to 3 times too large."}, "notes": ["The gradients are for atoms at rest. Vzz is the tensor's principal value of largest size. A coupling is the size of eQVzz/h, for the isotope's tabulated quadrupole moment Q (Stone, IAEA, INDC(NDS)-0833, 2021). A site's number counts its element's sites in the structure's order.", "Spin–orbit coupling is left out, which can move the gradients at and beside Ce and Sn. In our tests it moved some heavy elements' by next to nothing, and Bi's in Bi₂Se₃ by over half.", "The gradients are those of the magnetic state, whose order, uneven filling of the orbitals or slight distortion can give a site a gradient or an asymmetry that the structure's symmetry forbids. Where it makes a site's atoms differ, the largest is given. An NQR line leaves out the hyperfine field of that order, which would split it.", "The remaining notes are on the crystal's structure and ground state.", "r²SCAN leaves the 4f electron of trivalent Ce at the Fermi level, which can make an insulator a metal. A partly filled 4f shell has several states in r²SCAN, and a calculation can end in one that is up to 0.1 eV per atom above the lowest.", "r²SCAN can give a metal moments that are too large, or that the real one lacks, and can choose the wrong order."], "caution": "Some of these results are doubtful; see the notes after them.", "values": {"sites": {"Li1": {"Vzz_1e21_V_per_m2": 0.03}, "Li2": {"Vzz_1e21_V_per_m2": 0.03}, "Ce": {"Vzz_1e21_V_per_m2": null}, "Sn": {"Vzz_1e21_V_per_m2": 0.96, "asymmetry": 0.48}, "S1": {"Vzz_1e21_V_per_m2": 6.93, "asymmetry": 0.05, "isotope": "33S", "quadrupole_coupling_size_MHz": 11.6, "highest_NQR_line_MHz": 5.82}, "S2": {"Vzz_1e21_V_per_m2": -7.35, "asymmetry": 0.08, "isotope": "33S", "quadrupole_coupling_size_MHz": 12.3, "highest_NQR_line_MHz": 6.17}}}, "structure": {"cell": {"a": 6.599, "b": 3.942, "c": 6.925, "beta": 110.49}, "sites": [["Li", "1a", 0, 0, 0], ["Li", "1f", 0, 0.5, 0.5], ["Ce", "1e", 0.5, 0.5, 0], ["Sn", "1g", 0.5, 0, 0.5], ["S", "2m", 0.2444, 0, 0.7408], ["S", "2n", 0.2432, 0.5, 0.2487]], "relaxed_in": "r²SCAN", "starting_structure": "a calculated one from the Alexandria database"}, "ground_state": {"method": "r²SCAN", "program": "dft", "energy_above_hull_meV_per_atom": 79, "magnetic_order": "ferromagnetic", "kind_of_order_is_decided_in_this_method": false}, "notes_on_the_results": {"notes": ["In 10²¹ V/m², Vzz comes out as +2.22 (asymmetry 0.19) at Ce. That isn't given as a value, since the f shell may be partly filled, and this calculation can't be relied on for which of its orbitals are filled.", "At Sn, S1 and S2, a coarser mesh of k-points may change the gradient by up to a quarter, or by 0.04 × 10²¹ V/m² where it is small.", "At Li1 the asymmetry comes out as 0.31, with Vzz at 76° to its shortest bond (to S), and 7Li's coupling and highest NQR line as 0.032 and 0.016 MHz. Only Vzz is given as a value, and it shows only that the gradient is near zero, since in a metal so small a one may be mostly the k-mesh's noise.", "At Li2 the asymmetry comes out as 0.01, with Vzz at 57° to its shortest bond (to S), and 7Li's coupling and highest NQR line as 0.029 and 0.014 MHz. Only Vzz is given as a value, and it shows only that the gradient is near zero, since in a metal so small a one may be mostly the k-mesh's noise.", "The remaining notes are on the crystal's structure and ground state.", "The magnetic order is undecided, since the lowest states are too close to rank with confidence."]}, "run_times": {"this_property": ["r²SCAN single point with electric field gradients, 2 runs (8 atoms, spin-polarised): 2.3 min (1,056 k-points) and 5.4 min (2,420 k-points) on 16 vCPUs (Intel Xeon)."]}}